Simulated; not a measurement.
{"formula": "Ag2P2O7", "space_group": "C2/m", "property": "band gap", "method": {"name": "HSE06, without phonons or spin–orbit coupling", "program": "dft", "known_error": "We have no test on such magnets, and in our tests on 44 magnetic insulators of 3d metals HSE06 missed the measured gap by 0.7 eV on average."}, "notes": ["Whether the gap is direct is judged in the zone of the magnetic cell, which is twice as large as the crystal's primitive cell and folds its bands.", "The remaining notes are on the crystal's structure and ground state.", "r²SCAN can choose the wrong magnetic order, or give one to a crystal that really has none."], "caution": "The crystal's structure or ground state is in some doubt; see the notes after the results.", "structure": {"cell": {"a": 7.206, "b": 8.866, "c": 4.581, "beta": 107.92}, "sites": [["Ag", "4g", 0, 0.3053, 0], ["P", "4i", 0.1974, 0, 0.4163], ["O", "2c", 0, 0, 0.5], ["O", "4i", 0.3637, 0, 0.7248], ["O", "8j", 0.2069, 0.1434, 0.2424]], "relaxed_in": "r²SCAN", "starting_structure": "a calculated one, made by putting other elements into a structure from the Materials Project or the Crystallography Open Database and relaxing it with the learned potential PET-OMat"}, "values": {"band_gap_eV": 2.09, "gap_type": "indirect, but nearly direct", "least_direct_gap_eV": 2.11, "sizes_of_the_largest_moments_within_atomic_spheres_μB": {"Ag": 0.55}}, "ground_state": {"method": "r²SCAN", "program": "dft", "energy_above_hull_meV_per_atom": 9, "band_gap_eV": 0.7, "magnetic_order": "antiferromagnetic"}, "notes_on_the_results": {"notes": ["The remaining notes are on the crystal's structure and ground state.", "The crystal lies 9 meV per atom above another structure of this formula, one built by analogy with a form of Pd₂P₂O₇, in space group C2/c."]}, "run_times": {"this_property": ["HSE06 single point with band energies (22 atoms, 45 k-points, bands at 5 k-points, spin-polarised): 6.9 min on 16 vCPUs (AMD EPYC)."]}}